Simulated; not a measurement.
{"formula": "Lu4Zr3O12", "space_group": "P-1", "property": "spin–orbit splittings at the band edges", "method": {"name": "r²SCAN with spin–orbit coupling", "program": "dft", "known_error": "In our tests on 11 semiconductors with no atom heavier than tellurium, r²SCAN's split-off energies were typically 5% under the measured ones (in Carrier and Wei, arXiv:cond-mat/0403409), while its gaps are usually too narrow, and its spin splittings have had only one test against measurement (Sakano et al., arXiv:1205.3005)."}, "notes": ["The bands, and so the gap, were made self-consistent with spin–orbit coupling, with no atom moved.", "The crystal has an inversion, which with time reversal keeps every level twofold, so no band's spins are split.", "r²SCAN puts lutetium's filled 4f level too high, so it may form the valence top here or mix into it, where a real crystal's doesn't.", "Coordinates of k are in the reciprocal axes of the conventional cell.", "The remaining notes are on the crystal's structure and ground state.", "The gap in r²SCAN is typically 20 to 30% too narrow, by our tests."], "structure": {"cell": {"a": 6.292, "b": 6.35, "c": 12.623, "alpha": 99.37, "beta": 99.32, "gamma": 99.41}, "sites": [["Lu", "2i", 0.1103, 0.1357, 0.403], ["Lu", "2i", 0.1888, 0.3908, 0.6817], ["Lu", "2i", 0.2001, 0.389, 0.1814], ["Lu", "2i", 0.3588, 0.6901, 0.9466], ["Zr", "2i", 0.1087, 0.1436, 0.9059], ["Zr", "2i", 0.3545, 0.6778, 0.4462], ["Zr", "2i", 0.4931, 0.9944, 0.7481], ["O", "2i", 0.0695, 0.8297, 0.9623], ["O", "2i", 0.0717, 0.4174, 0.8415], ["O", "2i", 0.0868, 0.8198, 0.4624], ["O", "2i", 0.0883, 0.4303, 0.3417], ["O", "2i", 0.179, 0.058, 0.7141], ["O", "2i", 0.1817, 0.0413, 0.2044], ["O", "2i", 0.3154, 0.4108, 0.0318], ["O", "2i", 0.3257, 0.425, 0.5353], ["O", "2i", 0.4214, 0.6909, 0.2897], ["O", "2i", 0.4245, 0.6806, 0.7787], ["O", "2i", 0.4281, 0.0808, 0.9075], ["O", "2i", 0.4613, 0.1023, 0.4114]], "relaxed_in": "r²SCAN", "starting_structure": "a calculated one from the Materials Project"}, "values": {"r²SCAN_gap_without_the_coupling_eV": 4.57, "r²SCAN_gap_with_the_coupling_eV": 4.43, "valence_top_at": "near k = (0.08, 0.42, −0.42)", "conduction_bottom_at": "near k = (0.17, 0.04, 0.29)", "valence_spin_splitting_meV": 0, "valence_spin_splitting_coefficient_α_eV_Å": 0, "conduction_spin_splitting_meV": 0, "conduction_spin_splitting_coefficient_α_eV_Å": 0}, "ground_state": {"method": "r²SCAN", "program": "dft", "energy_above_hull_meV_per_atom": 0, "magnetic_order": "none"}, "notes_on_the_results": {"notes": ["Without the coupling, neither edge is a threefold level that lies clear of the other bands, so no split-off energy is given."]}, "run_times": {"this_property": ["r²SCAN+SOC single point with band energies (38 atoms, 24 k-points, with a search for the band edges over many further k-points): 81 s on 16 vCPUs (AMD EPYC)."]}}